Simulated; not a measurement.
{"fragment": "Si2H6", "formula": "Si2H6", "covered_by": "CH3O*, 12 in the cell, or 7.9 a nm²", "face": "TaSi₂(10-12)", "about": "Part of a network of reactions for the thermal atomic layer deposition of TaSi2 on itself. The slab was cut from the crystal at rev-vdW-DF2's lattice (a = 4.800, c = 6.586 Å), and is 7.6 Å thick, with its lowest 52% of atoms held and Si outermost. In rev-vdW-DF2 it had the lowest surface energy of 24 endings of 6 low-index faces that aren't polar, each in its smallest cell, at chemical potentials midway between those of the film's equilibria with its two neighbouring solids. In rev-vdW-DF2's tests of this slab with Cl, CO and an adatom, a finer k-mesh than the energies' moved an energy of adsorption by up to 0.009 eV (0.6%), a wider cell (where the site was the same) by 0.01 eV (0.7%), and more held layers by 0.06 eV (3.8%), where the percentages are of those energies' mean size.", "method": "Plane-wave PAW DFT in our DFT code. rev-vdW-DF2 made the structures and vibrations, from starts that learned potentials proposed, and r²SCAN+rVV10, optB88-vdW and RPBE are single points on those structures. optB88-vdW is close kin to rev-vdW-DF2, so their agreement shows little. RPBE has no dispersion, so it binds large fragments too weakly, to the slab and to each other. A star marks what is adsorbed. Energies are electronic, with no zero-point energy unless they say so. PET-MAD ran with D3 dispersion. The slab is Ta27Si60, with its lowest 45 atoms held, in a cell of 1.53 nm² by 27.5 Å, with a dipole correction. Its k-mesh is 2×2 shifted for structures and 3×3 shifted for energies, which are extrapolated from a Gaussian smearing of 0.2 eV. Each energy had a search for lower electronic states. rev-vdW-DF2's also tested for a magnet, and the other methods have spin only where it found one. In a bond or a structure the slab's atoms are marked (s) and the layer's (l), and z is from the slab's highest atom under the layer alone. Atoms count as bonded within 1.22 times the sum of their covalent radii plus 0.1 Å, and hollows of different stacking aren't told apart. Wavenumbers are with the slab held still, so by the reduced mass the stretch of a bond to one of its atoms is too low, by up to about half where that atom is much the lighter. The layer is held still too, so the stretch of a heavy atom's bond to one of its light atoms can be several times too low. The layer's copies are spectators, and whatever the equation names is added to them. Every structure has that same count, which stay whole on the slab but are arranged anew, and its energy is taken against the layer alone, as its own search arranged it, which needn't be the lowest way. What is added can squeeze the spectators into the rest of a small cell, which can cost more than on a wide face at this coverage. Only a metal atom that is added, bare or in a complex, may bond to spectators, and not if one of its ligands is their like. Any other bond to one counts as another species, and so as another step. Whether such a layer would form, or last at a process's temperature, isn't tested here.", "the_layer_alone_in_rev-vdW-DF2": {"copies_by_their_bonds": {"O to 1 Si and 1 Ta": 7, "O to 1 Si": 5}, "it_rebuilds_the_face": "It moves atoms of the slab by up to about 1.5 Å."}, "known_errors": ["Against 9 binding energies of H, O and small molecules on Ru, Rh and Ir, derived from measurements, the mean absolute error was 0.33 eV (29% of the mean size) in rev-vdW-DF2, 0.49 (43%) in r²SCAN+rVV10, 0.33 (29%) in optB88-vdW and 0.29 (25%) in RPBE. In rev-vdW-DF2, all of them were too strong. RPBE's error is mostly that of NH₃ and two alkanes, which it binds too weakly or not at all. In rev-vdW-DF2, 7 differences between them of over 0.2 eV (0.61 on average) were 25% off, and 100% had the right sign. So rev-vdW-DF2 missed our pass mark (0.2 eV and 25%, with differences under 50% off and 85% right in sign). Trends between faces are barely tested. No measured case had a halogen, a precursor or a large ligand, or was on Mo or a compound.", "That check is of clean faces. Among spectators only two values were checked, water's binding among O on Ru and CO's barrier to burning among O on Rh (with 0.44 of a layer, against the measured 0.5), and the mean absolute error was 0.18 eV (20% of the mean size) in rev-vdW-DF2, 0.33 (37%) in r²SCAN+rVV10, 0.18 (21%) in optB88-vdW and 0.27 (30%) in RPBE. These are too few for a pass.", "A lower arrangement may exist. A fragment that is no step's reactant has seldom had such a start.", "Of 161 random states and tops on covered faces, a search twice as long from another seed found one lower by over 0.1 eV for 29 (18%), by 1.12 eV at most, and only a higher one for 25. It found one for 1 of the 2 that had none.", "In 14 random cases with no spin in the narrower cells, VASP's r²SCAN+rVV10 gave the saddles' heights over their two ends within 0.008 eV of this program's on average (1.0% of their mean size), and 0.04 eV at worst."], "search": "The learned potential PET-MAD relaxed 112 starts, and then 128 changes to the lowest. The starts brought the free molecule down onto the layer or into a hole in it, or took its poses from the clean face, so a lower form may lie behind a barrier. Some were set aside, as it broke up (24 starts); one of the slab's atoms left its site (14 starts). Another learned potential relaxed the lowest again. DFT relaxed 6 of the proposed structures.", "reaction": "Si2H6(g) → Si2H6*", "its_energy_eV": {"covered": {"rev-vdW-DF2": -0.3, "r²SCAN+rVV10": -0.3, "optB88-vdW": -0.42, "RPBE": 0.17, "range": "0.59 eV, 198% of their mean size (0.12 eV without RPBE)", "signs": "differ, but only by RPBE's"}}, "in_rev-vdW-DF2": {"bonded": "it lies clear of the slab", "bonded_on_the_clean_face": "Si to 1 Si and 2 Ta; H to 1 Ta; Si to 1 Si and 1 Ta; H to 1 Si", "bonds_to_the_slab_Å": "none, and the nearest contact is 4.37 Å", "own_bonds_Å": {"Si1–H2": 1.49, "Si1–H3": 1.5, "Si1–H4": 1.49, "Si1–Si5": 2.35, "Si5–H6": 1.5, "Si5–H7": 1.5, "Si5–H8": 1.49}, "bader_charge_e": 0.01, "bader_charges_e": {"Si1": 1.98, "H2": -0.64, "H3": -0.65, "H4": -0.63, "Si5": 1.9, "H6": -0.65, "H7": -0.65, "H8": -0.65}, "work_function_eV": {"the_layer_alone": 2.97, "with_it": 3.04}, "wavenumbers_cm-1": "29 34 54 56 78 107 167 365 377 416 610 613 813 888 904 912 922 926 2140 2144 2148 2155 2159 2173", "to_the_nearest_spectators_Å": ["H6–H(l) 2.95", "H6–H(l) 3.00", "H4–H(l) 3.05"], "structure_Å": "Si1 0.00 0.00 4.41; H2 -1.00 -1.06 4.10; H3 0.80 -0.42 5.60; H4 0.92 0.15 3.24; Si5 -1.08 2.03 4.90; H6 -2.03 2.42 3.82; H7 -0.08 3.13 5.04; H8 -1.85 1.91 6.17; H(l) -1.81 3.96 1.30; H(l) -4.70 1.42 2.85; H(l) 3.75 0.19 2.09"}, "notes": ["Si2H6* is bound differently on the clean face (Si to 1 Si and 2 Ta; H to 1 Ta; Si to 1 Si and 1 Ta; H to 1 Si), so the two faces' values are of unlike states."], "doubts": ["Some of these results are doubtful; see the notes after them."], "notes_on_the_results": {"doubts": ["Si2H6*, with the layer, moves an atom of the slab by about 1.4 Å, so it doesn't simply lie on the face as that was cut.", "In rev-vdW-DF2 2 of 6 starts of Si2H6* didn't stay as they were.", "On PET-MAD 32 of 112 starts of Si2H6* broke up, so it may split where it reaches the slab, as most of those starts put it in a ready hole in the layer. Its state is only the lowest that stayed whole.", "On PET-MAD 13 of 40 starts of Si2H6* on the clean face broke up, so it may split as it lands. Its state is only the lowest that stayed whole."]}, "run_times": ["a search for a fragment's layers with the learned potential PET-MAD (197 atoms): 11,168 s on 16 vCPUs (AMD EPYC).", "anneals by molecular dynamics, and relaxations with a learned potential, and not DFT (147 atoms): 72 s on one shared H100.", "relaxations with a learned potential, and not DFT, 2 runs (147 to 155 atoms): 2 to 4 s each on one shared H100.", "rev-vdW-DF2 relaxation of a slab in our DFT code, 11 runs (147 to 155 atoms): 308 to 1,573 s each on 16 vCPUs (AMD EPYC, Intel Xeon).", "rev-vdW-DF2 single point on a slab in our DFT code, with a search for lower electronic states, 8 runs (147 to 155 atoms): 39 to 592 s each on 16 vCPUs (AMD EPYC, Intel Xeon).", "a search for a fragment's poses with the learned potential PET-MAD (95 atoms): 487 s on 16 vCPUs (AMD EPYC).", "a search for a fragment's poses among spectators with the learned potential PET-MAD (155 atoms): 3,860 s on 16 vCPUs (AMD EPYC).", "r²SCAN+rVV10 single point on a slab in our DFT code, with a search for lower electronic states, 5 runs (147 to 155 atoms): 192 to 303 s each on 16 vCPUs (AMD EPYC, Intel Xeon).", "optB88-vdW single point on a slab in our DFT code, with a search for lower electronic states, 5 runs (147 to 155 atoms): 89 to 164 s each on 16 vCPUs (AMD EPYC, Intel Xeon).", "RPBE single point on a slab in our DFT code, with a search for lower electronic states, 5 runs (147 to 155 atoms): 68 to 149 s each on 16 vCPUs (AMD EPYC, Intel Xeon).", "rev-vdW-DF2 force constants of an adsorbate by finite differences in our DFT code, 2 runs (155 atoms): 481 to 550 s each on 16 vCPUs (AMD EPYC).", "rev-vdW-DF2 relaxation with a molecule's height held in our DFT code, with the learned potential PET-MAD choosing the steps (155 atoms): 653 s on 16 vCPUs (Intel Xeon)."]}